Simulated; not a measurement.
{"formula": "C8H5NiS5", "space_group": "P2_1", "property": "orbital make-up of the electronic states", "method": {"name": "r²SCAN+rVV10, with Löwdin's projections of the states", "program": "our DFT code", "known_error": "In our tests on 61 crystals, our DFT code and VASP agreed within 0.05 eV on a centre and 1 point on a share nine times in ten, but another choice of orbitals often changes a share by 10 to 60% of itself, and typically moves a centre by 0.1 eV, or by 0.3 for an early metal's d and 0.7 for a metal's p."}, "notes": ["Our DFT code projects the states on free atoms' orbitals, made orthogonal by Löwdin's method, and our own script averages over energy, so counts and shares are approximate.", "A shell's centre is the mean energy of the middle 80% of its filled states, over all its element's atoms, and its marks are the means around their 10% and 90% points. Its count includes its share of the bonds, so a formally empty shell has one too.", "Energies are from the valence-band top, and states are counted down to −12 eV, or −17 for C 2p and S 3p. A shell may have gaps between its marks, so its centre is a mean and needn't be a level. Weight in a distant band can pull a mark far out, and the centre too.", "The shares of the highest filled and the lowest empty state are means over any states that are degenerate with them. Those within 0.3 eV can differ, since a flatter band nearby can outweigh that state.", "The rest of the states lies in shells that aren't named, such as most elements' outer s, or in no orbital, as between the atoms. Most metals' empty p shells aren't projected on, so their neighbours' counts and shares take in part of that weight.", "The remaining notes are on the crystal's structure and ground state.", "Without a U, the gap in r²SCAN+rVV10 of a compound with moments on an open d shell can be several times too narrow.", "r²SCAN+rVV10 can choose the wrong magnetic order, or give one to a crystal that really has none."], "structure": {"cell": {"a": 5.772, "b": 7.848, "c": 11.663, "beta": 99.62}, "sites": [["Ni", "2a", 0.0265, -0.0033, 0.2712], ["C", "2a", 0.0634, 0.3301, 0.872], ["C", "2a", -0.0312, 0.1227, 0.1113], ["C", "2a", 0.0845, 0.9617, 0.1005], ["C", "2a", 0.1568, 0.9675, 0.5293], ["C", "2a", 0.2506, 0.5895, 0.8557], ["C", "2a", 0.2656, 0.4095, 0.8394], ["C", "2a", 0.3501, 0.0452, 0.4978], ["C", "2a", 0.4476, 0.0132, 0.7229], ["H", "2a", 0.023, 0.1957, 0.8682], ["H", "2a", 0.0424, 0.2466, 0.0988], ["H", "2a", 0.255, 0.946, 0.0752], ["H", "2a", 0.3784, 0.6833, 0.8398], ["H", "2a", 0.4075, 0.3435, 0.8086], ["S", "2a", 0.0827, 0.4159, 0.5726], ["S", "2a", 0.1684, 0.9337, 0.6769], ["S", "2a", 0.3543, 0.0967, 0.3551], ["S", "2a", 0.4235, 0.5937, 0.3895], ["S", "2a", 0.4215, 0.5084, 0.139]], "relaxed_in": "r²SCAN+rVV10", "starting_structure": "a measured one from the Crystallography Open Database"}, "values": {"filled_shells": {"Ni 3d": {"electrons_per_atom": 8.5, "centre_eV": -2.77, "lower_mark_eV": -4.8, "upper_mark_eV": -1.4}, "C 2p": {"electrons_per_atom": 3.1, "centre_eV": null, "lower_mark_eV": null, "upper_mark_eV": -2.6}, "H 1s": {"electrons_per_atom": 0.7, "centre_eV": -7.63, "lower_mark_eV": -10.1, "upper_mark_eV": -5.5}, "S 3p": {"electrons_per_atom": 4.0, "centre_eV": -3.89, "lower_mark_eV": -8.0, "upper_mark_eV": -1.2}}, "shares_within_0.3_eV_of_the_valence_band_top_percent": {"S 3p": 48, "C 2p": 34, "Ni 3d": 16, "the rest": 2}, "shares_within_0.3_eV_of_the_conduction_band_bottom_percent": {"Ni 3d": 34, "S 3p": 32, "C 2p": 31, "the rest": 3}, "shares_of_the_highest_filled_state_percent": {"S 3p": 49, "C 2p": 35, "Ni 3d": 14, "the rest": 2}, "shares_of_the_lowest_empty_state_percent": {"Ni 3d": 35, "S 3p": 32, "C 2p": 30, "the rest": 2}}, "ground_state": {"method": "r²SCAN+rVV10", "program": "our DFT code", "energy_above_hull_meV_per_atom": 272, "magnetic_order": "antiferromagnetic"}, "notes_on_the_results": {"notes": ["Part of C 2p lies far down, among the s bands, which pull its lower mark down to −13.0 eV, and can pull its centre too, which comes out at −6.76 eV, so neither is given as a value."]}, "run_times": {"this_property": ["Our DFT code, r²SCAN+rVV10 single point with density of states (76 atoms, 36 k-points, 175-point k-mesh for the density of states, spin-polarised): 11 min on 16 vCPUs (AMD EPYC)."]}}